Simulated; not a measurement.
{"formula": "Ti3TeI4Br3", "space_group": "P3m1", "property": "electric field gradients and quadrupole couplings", "method": {"name": "r²SCAN+U+rVV10 (U = 1.4 eV on Ti)", "program": "dft", "known_error": "In our tests on 74 crystals, none a known magnet or with a U, 83 quadrupole couplings lay typically 10% from the measured ones, but small ones can be far off, and in four salts with nearly degenerate d orbitals Fe's Mössbauer splittings were mostly 1.6 to 3 times too large."}, "notes": ["The gradients are for atoms at rest. Vzz is the tensor's principal value of largest size. A coupling is the size of eQVzz/h, for the isotope's tabulated quadrupole moment Q (Stone, IAEA, INDC(NDS)-0833, 2021). A site's number counts its element's sites in the structure's order.", "Spin–orbit coupling is left out, which can move the gradients at and beside Te and I. In our tests it moved some heavy elements' by next to nothing, and Bi's in Bi₂Se₃ by over half.", "The gradients are those of the magnetic state, whose order, uneven filling of the orbitals or slight distortion can give a site a gradient or an asymmetry that the structure's symmetry forbids. Where it makes a site's atoms differ, the largest is given. An NQR line leaves out the hyperfine field of that order, which would split it.", "The remaining notes are on the crystal's structure and ground state.", "In our tests on five chlorides and bromides, the gap in r²SCAN with a U was up to 1.5 eV too narrow.", "r²SCAN+U+rVV10 can choose the wrong magnetic order, or give one to a crystal that really has none.", "A U can give moments to a compound with one d electron that really has none, as it does the metal SrVO₃, and VO₂, whose ions really pair."], "caution": "The crystal's structure or ground state is in some doubt; see the notes after the results.", "structure": {"cell": {"a": 7.917, "c": 6.543}, "sites": [["Ti", "3d", 0.1662, 0.8338, 0], ["Te", "1a", 0, 0, 0.2413], ["I", "1b", "1/3", "2/3", 0.7234], ["I", "3d", 0.8337, 0.1663, 0.7466], ["Br", "3d", 0.4887, 0.5113, 0.2126]], "relaxed_in": "r²SCAN+U+rVV10 (U = 1.4 eV on Ti)", "starting_structure": "a calculated one, made by putting other elements into a structure from the Materials Project or the Crystallography Open Database and relaxing it with the learned potential PET-OMat"}, "values": {"sites": {"Ti": {"Vzz_1e21_V_per_m2": 8.02, "asymmetry": 0.08, "isotope": "49Ti", "quadrupole_coupling_size_MHz": 47.9, "highest_NQR_line_MHz": 10.3}, "Te": {"Vzz_1e21_V_per_m2": 4.48, "asymmetry": 0.05}, "I1": {"Vzz_1e21_V_per_m2": 2.38, "asymmetry": 0.2, "isotope": "127I", "quadrupole_coupling_size_MHz": 39.6, "highest_NQR_line_MHz": 11.8}, "I2": {"Vzz_1e21_V_per_m2": -26.7, "asymmetry": 0.17, "isotope": "127I", "quadrupole_coupling_size_MHz": 444, "highest_NQR_line_MHz": 133}, "Br": {"Vzz_1e21_V_per_m2": -17.3, "asymmetry": 0.48, "Vzz_axis": "at 89° to its shortest bond (to Ti)", "isotope": "79Br", "quadrupole_coupling_size_MHz": 129, "highest_NQR_line_MHz": 67.1}}}, "ground_state": {"method": "r²SCAN+U+rVV10", "program": "dft", "energy_above_hull_meV_per_atom": 26, "magnetic_order": "antiferromagnetic"}, "notes_on_the_results": {"notes": ["By Löwdin's projections, Br's p orbital along the axis of Vzz holds 1.90 electrons, and the two across it 1.76 each on average. These counts move charge from anions to cations, so they compare only between sites with like neighbours, and to about 0.03 electron. In our tests an imbalance of under 0.2 electron followed the gradient poorly.", "The remaining notes are on the crystal's structure and ground state.", "The electrons with a U may settle in several states, and this is the lowest that a search found in this cell."]}, "run_times": {"this_property": ["r²SCAN+U+rVV10 single point with electric field gradients (22 atoms, 72 k-points, spin-polarised): 2.5 min on 16 vCPUs (AMD EPYC).", "r²SCAN+U+rVV10 single point (22 atoms, 72 k-points, spin-polarised): 6.1 min on 16 vCPUs (Intel Xeon).", "Together these used 2.3 vCPU-hours."]}}